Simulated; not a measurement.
{"series": "Core levels of the products of the adsorption of the disubstituted silanes, SiH2X2, on bare hexagonal La₂O₃(0001)", "what_changes": "the group X", "about": "These values are gathered from the members' own records, and the series may have further members that aren't given here. A pair of members is compared in the methods that have both. The methods disagree on it if two put it in opposite orders, each by more than any stated margin, and it's otherwise too close to tell if one is within that margin. Signs are counted likewise. A percentage is null where the mean size is within the margin. Agreement between methods doesn't show that they're right.", "quantities": [{"quantity": "Si 2p3/2 binding energy from the clean face's vacuum level, in eV", "methods_and_checks": ["Plane-wave PAW DFT in VASP 6.6.1, as the difference of total energies with and without a core hole, corrected on a surface for the hole's periodic images. Each functional takes the same structure, which r²SCAN+rVV10 in our DFT code relaxed, mostly from a learned potential's proposal. Each element's binding energies are tied to one measured line, so the functionals' agreement on their size shows little, and it's their changes between members that test them. The runs have a frozen core, and on our test molecules r²SCAN's 2p shifts of Al, Si, P and S were on average 6 to 7% larger than all-electron PySCF's, by up to 0.6 eV, and some metals' were off by as large a share or more. A small shift whose initial- and final-state parts nearly cancel can be off by a larger one. A member with unlike atoms of an element gives the sort that its note names. Unless the quantity names an element, that atom can be of another element from one member to the next, as the one that binds comes first. Outside metals each face has its own zero, its vacuum level, so a change of binding energy between faces includes that of their potentials, and spectra wouldn't show it as it stands. Members can differ in their site and coverage, and their own records have the known errors."], "members": [{"member": "SiH2Cl2", "note": "2p3/2 of Si in ClH2Si, bonded to 2 H and Cl, and to O of the surface; its own record has a doubt; its sort is unchecked against measurements. Its energy was slow to settle, as La₂O₃'s is without a hole too.", "r²SCAN": 106.46, "HSE06": 106.56, "PBEsol": 106.31}, {"member": "SiH2I2", "note": "2p3/2 of Si in H2ISi, bonded to 2 H and I, and to O of the surface; its own record has a doubt; its sort is unchecked against measurements. Its energy was slow to settle, as La₂O₃'s is without a hole too.", "r²SCAN": 106.34, "HSE06": 106.45, "PBEsol": 106.23}], "agreement": {"margin": 0.1, "all methods": {"on_each_member's_sign": {"agree": 2, "disagree": 0}, "on_each_pair's_order": {"agree": 0, "disagree": 0, "too_close_to_tell": 1}}, "HSE06 against r²SCAN": {"on_each_member's_sign": {"agree": 2, "disagree": 0}, "on_each_pair's_order": {"agree": 1, "disagree": 0}, "mean_difference": 0.105, "mean_absolute_difference_as_percent_of_the_mean_size": 0.1, "mean_absolute_difference_in_changes_between_members_as_percent_of_their_mean_size": 8.3}, "PBEsol against r²SCAN": {"on_each_member's_sign": {"agree": 2, "disagree": 0}, "on_each_pair's_order": {"agree": 0, "disagree": 0, "too_close_to_tell": 1}, "mean_difference": -0.13, "mean_absolute_difference_as_percent_of_the_mean_size": 0.1, "mean_absolute_difference_in_changes_between_members_as_percent_of_their_mean_size": 33.3}}}, {"quantity": "shift of the named atom's line from the free molecule's, in eV", "methods_and_checks": ["Plane-wave PAW DFT in VASP 6.6.1, as the difference of total energies with and without a core hole, corrected on a surface for the hole's periodic images. Each functional takes the same structure, which r²SCAN+rVV10 in our DFT code relaxed, mostly from a learned potential's proposal. Each element's binding energies are tied to one measured line, so the functionals' agreement on their size shows little, and it's their changes between members that test them. The runs have a frozen core, and on our test molecules r²SCAN's 2p shifts of Al, Si, P and S were on average 6 to 7% larger than all-electron PySCF's, by up to 0.6 eV, and some metals' were off by as large a share or more. A small shift whose initial- and final-state parts nearly cancel can be off by a larger one. A member with unlike atoms of an element gives the sort that its note names. Unless the quantity names an element, that atom can be of another element from one member to the next, as the one that binds comes first. Outside metals each face has its own zero, its vacuum level, so a change of binding energy between faces includes that of their potentials, and spectra wouldn't show it as it stands. Members can differ in their site and coverage, and their own records have the known errors."], "members": [{"member": "SiH2Cl2", "note": "2p3/2 of Si in ClH2Si, bonded to 2 H and Cl, and to O of the surface; counted from free SiH2Cl2's Si bonded to 2 H and 2 Cl; its own record has a doubt; its sort is unchecked against measurements. Its energy was slow to settle, as La₂O₃'s is without a hole too.", "r²SCAN": -2.38, "HSE06": -2.32, "PBEsol": -2.42}, {"member": "SiH2I2", "note": "2p3/2 of Si in H2ISi, bonded to 2 H and I, and to O of the surface; counted from free SiH2I2's Si bonded to 2 H and 2 I; its own record has a doubt; its sort is unchecked against measurements. Its energy was slow to settle, as La₂O₃'s is without a hole too.", "r²SCAN": -1.68, "HSE06": -1.63, "PBEsol": -1.74}], "agreement": {"margin": 0.1, "all methods": {"on_each_member's_sign": {"agree": 2, "disagree": 0}, "on_each_pair's_order": {"agree": 1, "disagree": 0}}, "HSE06 against r²SCAN": {"on_each_member's_sign": {"agree": 2, "disagree": 0}, "on_each_pair's_order": {"agree": 1, "disagree": 0}, "mean_difference": 0.055, "mean_absolute_difference_as_percent_of_the_mean_size": 2.7, "mean_absolute_difference_in_changes_between_members_as_percent_of_their_mean_size": 1.4}, "PBEsol against r²SCAN": {"on_each_member's_sign": {"agree": 2, "disagree": 0}, "on_each_pair's_order": {"agree": 1, "disagree": 0}, "mean_difference": -0.05, "mean_absolute_difference_as_percent_of_the_mean_size": 2.5, "mean_absolute_difference_in_changes_between_members_as_percent_of_their_mean_size": 2.9}}}, {"quantity": "shift from the substrate's own line, of a surface atom that the species has changed, in eV", "methods_and_checks": ["Plane-wave PAW DFT in VASP 6.6.1, as the difference of total energies with and without a core hole, corrected on a surface for the hole's periodic images. Each functional takes the same structure, which r²SCAN+rVV10 in our DFT code relaxed, mostly from a learned potential's proposal. Each element's binding energies are tied to one measured line, so the functionals' agreement on their size shows little, and it's their changes between members that test them. The runs have a frozen core, and on our test molecules r²SCAN's 2p shifts of Al, Si, P and S were on average 6 to 7% larger than all-electron PySCF's, by up to 0.6 eV, and some metals' were off by as large a share or more. A small shift whose initial- and final-state parts nearly cancel can be off by a larger one. A member with unlike atoms of an element gives the sort that its note names. Unless the quantity names an element, that atom can be of another element from one member to the next, as the one that binds comes first. Outside metals each face has its own zero, its vacuum level, so a change of binding energy between faces includes that of their potentials, and spectra wouldn't show it as it stands. Members can differ in their site and coverage, and their own records have the known errors."], "members": [{"member": "SiH2Cl2", "note": "1s of surface O bonded to 3 La, and to Si of the species; its own record has a doubt; its sort is unchecked against measurements. Its energy was slow to settle, as La₂O₃'s is without a hole too.", "r²SCAN": 2.37, "HSE06": 2.43, "PBEsol": 2.15}, {"member": "SiH2I2", "note": "1s of surface O bonded to 3 La, and to Si of the species; its own record has a doubt; its sort is unchecked against measurements. Its energy was slow to settle, as La₂O₃'s is without a hole too.", "r²SCAN": 2.46, "HSE06": 2.51, "PBEsol": 2.23}], "agreement": {"margin": 0.1, "all methods": {"on_each_member's_sign": {"agree": 2, "disagree": 0}, "on_each_pair's_order": {"agree": 0, "disagree": 0, "too_close_to_tell": 1}}, "HSE06 against r²SCAN": {"on_each_member's_sign": {"agree": 2, "disagree": 0}, "on_each_pair's_order": {"agree": 0, "disagree": 0, "too_close_to_tell": 1}, "mean_difference": 0.055, "mean_absolute_difference_as_percent_of_the_mean_size": 2.3, "mean_absolute_difference_in_changes_between_members_as_percent_of_their_mean_size": null}, "PBEsol against r²SCAN": {"on_each_member's_sign": {"agree": 2, "disagree": 0}, "on_each_pair's_order": {"agree": 0, "disagree": 0, "too_close_to_tell": 1}, "mean_difference": -0.225, "mean_absolute_difference_as_percent_of_the_mean_size": 9.3, "mean_absolute_difference_in_changes_between_members_as_percent_of_their_mean_size": null}}}]}